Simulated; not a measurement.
{"formula": "Ca3MgTe4", "space_group": "Cmmm", "property": "effective masses", "method": {"name": "r²SCAN+rVV10 without spin–orbit coupling or phonons, as the bare bands' conductivity masses, averaged over each edge's carriers at 300 K", "program": "The DFT code and BoltzTraP2 26.3.1", "known_error": "In our tests against HSE06 with spin–orbit coupling, r²SCAN's mean masses were 8% off for the electrons of 12 semiconductors and 13% off for the holes of nine, which were mostly too light."}, "notes": ["A carrier's mass is the harmonic mean over directions.", "The distance to the next band is the least at one k-point, among the states within 0.1 eV of the edge.", "Spin–orbit coupling on its heavy atoms can change the masses markedly.", "Coordinates of k are in the reciprocal axes of the conventional cell.", "The remaining notes are on the crystal's structure and ground state.", "The gap in r²SCAN+rVV10 is typically 20 to 30% too narrow, by our tests.", "With spin–orbit coupling a gap in r²SCAN+rVV10 is usually too narrow, so it needn't be nearer the real one than the gap without."], "caution": "Some of these results are doubtful; see the notes after them.", "structure": {"cell": {"a": 8.832, "b": 12.506, "c": 4.417}, "sites": [["Ca", "2a", 0, 0, 0], ["Ca", "4f", 0.25, 0.25, 0.5], ["Mg", "2b", 0.5, 0, 0], ["Te", "4h", 0.2632, 0, 0.5], ["Te", "4i", 0, 0.2558, 0]], "relaxed_in": "r²SCAN+rVV10", "starting_structure": "a calculated one, made by putting other elements into a structure from the Materials Project or the Crystallography Open Database and relaxing it with the learned potential PET-OMat"}, "values": {"electron_mass_mₑ": 0.41, "electron_masses_by_direction_mₑ": {"along a": 0.36, "along c": 0.38, "along b": 0.56}, "electron_density_of_states_mass_mₑ": 0.73, "effective_density_of_conduction_states_at_300_K_per_cm3": 1.6e+19, "conduction_bottom_at": "Γ", "distance_to_the_next_conduction_band_eV": 0.0, "hole_mass_mₑ": 0.65, "hole_masses_by_direction_mₑ": {"along a": 0.59, "along b": 0.66, "along c": 0.7}, "hole_density_of_states_mass_mₑ": 0.93, "effective_density_of_valence_states_at_300_K_per_cm3": 2.3e+19, "valence_top_at": "Γ", "distance_to_the_next_valence_band_eV": 0.0}, "ground_state": {"method": "r²SCAN+rVV10", "program": "dft", "energy_above_hull_meV_per_atom": 30, "magnetic_order": "none"}, "notes_on_the_results": {"notes": ["HSE06 puts the conduction bottom at zone-boundary point k = (0, 1, 0.5), so the electrons' masses may differ from these."]}, "run_times": {"this_property": ["r²SCAN+rVV10 single point with band energies (8 atoms, 45 k-points, bands at 48 k-points): 22 s on 4 vCPUs (AMD EPYC).", "r²SCAN+rVV10 single point with band energies, 5 runs (8 atoms, 45 k-points): from 10 s (bands at 176 k-points) to 12 s (bands at 320 k-points) on 16 vCPUs (AMD EPYC), summing to 56 s.", "BoltzTraP2, band interpolation and Boltzmann transport (8 atoms, 6 bands, 693 irreducible k-points): 28 s on 4 vCPUs (AMD EPYC).", "Together these used 18 vCPU-minutes."]}}